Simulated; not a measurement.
{"material": "amorphous Zn₇₀In₃₀ oxide", "family": "amorphous oxide semiconductors", "design": {"base": "Zn", "second": "In", "second_percent": 30, "third": null, "third_percent": 0, "fourth": null, "fourth_percent": 0}, "nominal_atomic_percent": {"In": 13.95, "O": 53.49, "Zn": 32.56}, "method": "One cell of this glass, which learned potentials quenched from the melt and DFT then relaxed. One cell's values scatter about the glass's. Springs kept the hot anions from pairing. So fast a quench leaves more disorder than a real glass has, and the composition may really crystallise or unmix. VASP then calculated the cells in r²SCAN+rVV10 at one k-point, without spin. A cell counts as relaxed if no force is over 0.15 eV/Å. A learned potential proposes how the ions follow a strain or a field, and directions in which it slides are pinned. That can leave one cell's modulus a fifth too high. The moduli are Voigt's averages, an upper bound. Neighbours are counted within 1.32 times the cation's usual distance to its three nearest anions, and their means are over the cations. The mean bond length averages each kind of bond's median. The formation energy is from the elements' crystals and molecules, whose runs had their own cutoff and k-meshes, with no correction. The electrons' responses are plain r²SCAN's. ε∞ is from our DFT code, by perturbation theory on a 3×3×3 mesh, with the cells as VASP had relaxed them. The ions' part of κ is VASP's, with Born charges from a finite field at one k-point. The spectrum is VASP's, of independent electrons on a 3×3×3 mesh, with the empty bands raised by HSE06's shift. Tauc's line is fitted where α is 30,000 to 200,000 per cm, and no gap is given where it ends well below the cells' lowest transitions. The index is at 633 nm, from our DFT code's ε∞, with that spectrum's dispersion.", "check_against_measurements": {"summary": "Against measurements on dense films and bulk glasses of oxides and oxynitrides, this method's mean error, and its root-mean-square error in a change, were: density 1% low and 5% (45 cases); Young's modulus 18% low and 21% (29 cases); index 1% high and 3% (34 cases); dielectric constant κ 3% low and 37% (76 cases); Tauc gap 13% low and 23% (31 cases, and 1 with no value). Over amorphous materials of all sorts, they were 1% high and 2% for 50 bond lengths, and 1% high and 13% for 53 coordination numbers. No formation energy or thermal conductivity was compared. Those cases had ε∞ from VASP's finite field at one k-point, so the index and κ with our DFT code's ε∞ haven't been compared with measurements.", "properties": {"density": {"bar": "met", "least_change_taken_as_resolved": "12%"}, "Young's modulus": {"bar": "missed, with an error in a change of 21% (23% among films), against a bar of 11% and 64% for predicting no change", "least_change_taken_as_resolved": "26%"}, "refractive index": {"bar": "missed, with an error in a change of 4.1% among films, against a bar of 3.5% and 19% for predicting no change", "least_change_taken_as_resolved": "7%"}, "dielectric constant κ": {"bar": "missed, with an error in a change of 37% (45% among films), against a bar of 15% and 90% for predicting no change", "least_change_taken_as_resolved": "57%"}, "mean bond length": {"bar": "missed, with an error in a change of 2.7% among films, against a bar of 2% and 22% for predicting no change", "least_change_taken_as_resolved": "4%"}, "mean coordination number": {"bar": "missed, with an error in a change of 13% (15% among films), against a bar of 10% and 69% for predicting no change", "least_change_taken_as_resolved": "17%"}}}, "atoms_in_the_cell": {"In": 14, "O": 53, "Zn": 32}, "density_g_per_cm3": 6.058, "youngs_modulus_gpa": 96.547, "mean_coordination": 4.63, "mean_bond_length_angstrom": 2.05, "formation_energy_ev_per_atom": -1.594, "static_dielectric_constant": 13.139, "refractive_index": 2.25, "bulk_modulus_gpa": 93.227, "shear_modulus_gpa": 36.367, "electronic_dielectric_constant": 4.577, "hse06_gap_between_levels_at_gamma_ev": 1.841, "failures": [], "structure_from_the_learned_potential": {"cubic_cell_side_angstrom": 10.782, "positions_angstrom": {"In": [[5.923, 2.53, 3.998], [4.898, 7.396, 7.769], [3.821, 8.741, 0.191], [0.596, 1.305, 3.358], [7.399, 7.603, 10.588], [3.08, 0.363, 8.722], [9.318, 6.831, 2.583], [8.901, 10.648, 1.105], [5.484, 1.711, 7.087], [9.448, 3.391, 5.741], [10.393, 0.646, 8.045], [1.496, 6.703, 5.296], [0.234, 5.686, 10.479], [4.295, 5.15, 4.787]], "O": [[8.354, 6.79, 4.569], [1.161, 4.484, 8.818], [4.656, 3.091, 5.563], [5.428, 8.354, 9.636], [3.666, 10.458, 4.37], [4.106, 0.049, 6.942], [9.138, 10.431, 6.503], [5.71, 8.69, 4.008], [0.649, 7.265, 9.212], [7.259, 7.304, 1.969], [2.549, 4.917, 6.083], [2.284, 9.5, 9.752], [9.655, 4.01, 10.346], [5.691, 6.063, 6.174], [7.088, 9.726, 0.67], [2.871, 7.456, 7.173], [2.958, 4.424, 3.302], [4.064, 6.862, 1.224], [6.585, 5.616, 10.675], [1.244, 10.37, 7.245], [0.576, 7.157, 3.132], [3.195, 6.97, 4.149], [1.578, 2.027, 5.265], [8.77, 5.126, 7.237], [6.508, 3.287, 8.053], [1.181, 1.441, 9.663], [9.613, 2.487, 7.588], [5.731, 4.764, 3.226], [8.519, 10.04, 3.149], [5.26, 1.491, 2.387], [0.62, 3.358, 2.746], [2.884, 9.357, 1.944], [10.698, 5.015, 5.18], [9.516, 6.947, 0.491], [1.837, 5.26, 0.845], [7.448, 3.676, 5.109], [2.107, 1.289, 1.785], [0.773, 10.14, 4.082], [8.527, 8.614, 9.15], [6.764, 2.819, 10.693], [9.482, 1.922, 4.279], [10.771, 9.623, 0.856], [6.741, 0.46, 8.339], [3.489, 2.376, 8.12], [4.228, 5.593, 8.893], [6.269, 8.708, 6.754], [9.202, 0.819, 9.804], [3.723, 3.43, 0.151], [0.094, 7.804, 6.305], [6.507, 0.89, 5.284], [8.598, 4.773, 2.304], [4.399, 0.29, 10.478], [9.885, 1.578, 1.601]], "Zn": [[2.363, 3.363, 1.724], [2.404, 6.193, 2.455], [2.393, 0.218, 5.676], [5.655, 4.245, 9.525], [10.229, 8.472, 10.101], [1.495, 0.051, 0.377], [5.095, 1.998, 0.538], [7.486, 5.17, 3.888], [2.841, 2.948, 6.402], [10.574, 9.548, 5.585], [7.747, 9.619, 7.679], [6.702, 7.564, 5.226], [6.9, 9.141, 2.614], [5.76, 6.021, 1.738], [2.358, 3.107, 9.542], [1.485, 8.52, 8.042], [3.644, 0.472, 2.618], [3.811, 8.669, 3.584], [9.52, 6.464, 6.137], [5.317, 10.072, 5.481], [2.447, 5.647, 7.946], [7.714, 1.989, 9.152], [6.9, 4.666, 6.797], [9.495, 3.172, 2.646], [7.921, 4.301, 0.497], [1.398, 3.948, 4.411], [10.006, 4.206, 8.401], [8.327, 0.369, 4.738], [3.573, 5.461, 10.72], [0.956, 8.98, 2.511], [10.388, 2.223, 10.637], [6.102, 10.328, 9.882]]}}, "structure_relaxed_by_dft": {"cubic_cell_side_angstrom": 10.762, "positions_angstrom": {"In": [[5.921, 2.527, 3.988], [4.891, 7.383, 7.749], [3.823, 8.725, 0.183], [0.592, 1.312, 3.35], [7.381, 7.586, 10.57], [3.066, 0.36, 8.704], [9.302, 6.819, 2.582], [8.882, 10.626, 1.102], [5.469, 1.708, 7.071], [9.434, 3.384, 5.728], [10.377, 0.648, 8.032], [1.487, 6.692, 5.281], [0.23, 5.672, 10.467], [4.282, 5.135, 4.781]], "O": [[8.357, 6.793, 4.567], [1.152, 4.468, 8.805], [4.641, 3.077, 5.549], [5.425, 8.34, 9.612], [3.654, 10.447, 4.352], [4.1, 0.034, 6.933], [9.127, 10.419, 6.496], [5.681, 8.664, 3.996], [0.664, 7.236, 9.195], [7.245, 7.287, 1.967], [2.536, 4.91, 6.074], [2.28, 9.468, 9.733], [9.642, 4.0, 10.346], [5.673, 6.054, 6.152], [7.07, 9.705, 0.668], [2.868, 7.458, 7.139], [2.962, 4.405, 3.291], [4.058, 6.857, 1.222], [6.567, 5.605, 10.642], [1.246, 10.373, 7.24], [0.581, 7.136, 3.13], [3.193, 6.952, 4.147], [1.546, 2.025, 5.272], [8.74, 5.127, 7.245], [6.481, 3.282, 8.045], [1.194, 1.441, 9.648], [9.561, 2.474, 7.581], [5.719, 4.738, 3.224], [8.51, 9.993, 3.142], [5.272, 1.481, 2.382], [0.606, 3.364, 2.735], [2.876, 9.343, 1.923], [10.677, 5.013, 5.197], [9.504, 6.94, 0.495], [1.84, 5.239, 0.837], [7.437, 3.655, 5.105], [2.106, 1.295, 1.782], [0.783, 10.128, 4.068], [8.511, 8.57, 9.115], [6.781, 2.79, 10.683], [9.466, 1.91, 4.275], [10.75, 9.603, 0.849], [6.734, 0.476, 8.315], [3.496, 2.368, 8.108], [4.212, 5.596, 8.865], [6.266, 8.685, 6.745], [9.199, 0.799, 9.79], [3.754, 3.436, 0.136], [0.107, 7.807, 6.303], [6.491, 0.884, 5.273], [8.568, 4.775, 2.316], [4.388, 0.281, 10.457], [9.866, 1.569, 1.61]], "Zn": [[2.367, 3.35, 1.712], [2.404, 6.182, 2.446], [2.386, 0.215, 5.663], [5.619, 4.223, 9.515], [10.215, 8.457, 10.069], [1.503, 0.04, 0.382], [5.105, 1.984, 0.53], [7.458, 5.175, 3.912], [2.824, 2.951, 6.397], [10.551, 9.541, 5.562], [7.736, 9.611, 7.664], [6.697, 7.554, 5.209], [6.861, 9.129, 2.603], [5.751, 6.003, 1.743], [2.367, 3.108, 9.528], [1.471, 8.509, 8.013], [3.651, 0.47, 2.598], [3.781, 8.654, 3.573], [9.499, 6.473, 6.162], [5.302, 10.04, 5.466], [2.423, 5.652, 7.936], [7.727, 2.007, 9.11], [6.874, 4.656, 6.787], [9.453, 3.17, 2.639], [7.899, 4.293, 0.504], [1.39, 3.956, 4.394], [9.979, 4.192, 8.39], [8.305, 0.359, 4.728], [3.569, 5.465, 10.693], [0.952, 8.957, 2.5], [10.381, 2.217, 10.629], [6.104, 10.31, 9.849]]}}, "run_times": ["r²SCAN response to a field in our DFT code, 4 runs (99 to 101 atoms): 27 to 44 s each on one H100."]}